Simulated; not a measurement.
{"formula": "C4H4CdCl2N6", "space_group": "C2/c", "property": "band gap under pressure", "method": {"name": "r²SCAN+rVV10, from cells of slightly less and more volume with the shape and atoms relaxed, at 0 K", "program": "dft", "known_error": "In our tests of r²SCAN on nine mostly stiff crystals without moments, the gap's dE/d ln V was on average 1.0 eV from the measured one and its dE/dP 7 meV per GPa, though a soft crystal's error per GPa can be many times that."}, "notes": ["The remaining notes are on the crystal's structure and ground state.", "The gap in r²SCAN+rVV10 is typically 20 to 30% too narrow, by our tests."], "structure": {"cell": {"a": 21.226, "b": 6.269, "c": 13.73, "beta": 105.35}, "sites": [["Cd", "8f", 0.0007, 0.3386, 0.3932], ["C", "8f", 0.1141, 0.0198, 0.7204], ["C", "8f", 0.1216, 0.0088, 0.3825], ["C", "8f", 0.1797, 0.4693, 0.8125], ["C", "8f", 0.2447, 0.2619, 0.1172], ["N", "8f", 0.0744, 0.1303, 0.2328], ["N", "8f", 0.0794, 0.1485, 0.3343], ["N", "8f", 0.1452, 0.0977, 0.8132], ["N", "8f", 0.1906, 0.2576, 0.8337], ["N", "8f", 0.2181, 0.073, 0.1081], ["N", "8f", 0.2341, 0.4261, 0.3466], ["H", "8f", 0.1214, 0.0769, 0.6502], ["H", "8f", 0.1372, 0.0207, 0.963], ["H", "8f", 0.1323, 0.47, 0.2728], ["H", "8f", 0.221, 0.4122, 0.092], ["Cl", "4a", 0, 0, 0], ["Cl", "4e", 0, 0.6125, 0.25], ["Cl", "8f", 0.0932, 0.4967, 0.5409]], "relaxed_in": "r²SCAN+rVV10", "starting_structure": "a measured one from the Crystallography Open Database"}, "values": {"gap_slope_with_pressure_meV_per_GPa": null, "gap_slope_with_log_volume_eV": null, "least_direct_gap_slope_with_log_volume_eV": null, "hydrostatic_bulk_modulus_GPa": null}, "ground_state": {"method": "r²SCAN+rVV10", "program": "dft", "energy_above_hull_meV_per_atom": 323, "band_gap_eV": 4.44, "magnetic_order": "none"}, "notes_on_the_results": {"notes": ["Under pressure the structure rearranges, with atoms moving by up to 0.16 Å, so the numbers that follow may be far off, and don't count as results. With 2% less and more volume (steps of 0.02 in ln V), and the shape and atoms relaxed, the pressure changes by +0.34 and −0.30 GPa, which is a bulk modulus of 16.0 GPa. Each 1% of volume changes a by 0.40%, b by 0.61% and c by 0.13%, and the angles too. The r²SCAN+rVV10 gap changes by −80 meV when squeezed and by +82 meV when stretched, so dE/d ln V is 4.04 eV and dE/dP is −252.7 meV per GPa. The gap stays direct, so the least direct gap has nearly the same slope."]}, "run_times": {"this_property": ["r²SCAN+rVV10 relaxation in a fixed cell, 7 runs (68 atoms, 60 k-points): from 23 s (1 step) to 3.3 min (5 steps) on 16 vCPUs, summing to 9.6 min.", "r²SCAN+rVV10 single point with band energies, 3 runs (68 atoms, 12 k-points): from 22 s (bands at 17 k-points) to 47 s (bands at 38 k-points) on 16 vCPUs (Intel Xeon), summing to 1.9 min.", "Together these used 3.1 vCPU-hours."]}}